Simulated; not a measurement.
{"formula": "Ga2V3O8", "space_group": "C2/c", "property": "relaxed structure and formation energy", "method": {"name": "r²SCAN+U (U = 1 eV on V)", "program": "dft", "known_error": "On oxides and halides with a U in our tests, it missed measured formation enthalpies by 0.03 eV per atom and volumes by 1% on average. Its competing phases and elements may have used any of our builds. Put on one zero, their energies agreed within 0.13 meV per atom in nine of ten, but about one magnetic run in fifty ended in another state."}, "notes": ["A learned potential took the relaxation's first steps, and DFT finished it. No distortion of lower symmetry was looked for, except any that an order of spins or orbitals brings, so the crystal may be unstable against one.", "The hull is built from a list of measured and predicted phases of these elements, in the same method. Most of those were relaxed by a learned potential and then loosely by DFT, which in a few left the potential's cell as it was.", "The energies of the metals with a U, and of O₂, F₂ and Cl₂, each have a shift that is fitted to measured formation enthalpies.", "A label such as V1 counts that element's sites, in the structure's order.", "The formation energy is relative to α-Ga, V's fitted energy and O₂'s fitted energy.", "Our list of phases has no other structure of this formula, so none was compared.", "In our tests on oxides, the gap in r²SCAN with a U missed measured ones by 0.5 eV on average, and was about as often too wide as too narrow.", "r²SCAN+U can choose the wrong magnetic order, or give one to a crystal that really has none.", "With a U, an order of the d orbitals can distort a crystal far more than it really does."], "caution": "Some of these results are doubtful; see the notes after them.", "structure": {"cell": {"a": 5.902, "b": 11.497, "c": 8.255, "beta": 90.3}, "sites": [["Ga", "8f", 0.2472, 0.129, 0.3867], ["V", "4c", 0.25, 0.25, 0], ["V", "4e", 0, 0.3897, 0.25], ["V", "4e", 0, 0.8833, 0.25], ["O", "8f", 0.002, 0.3659, 0.4753], ["O", "8f", 0.0062, 0.1333, 0.9864], ["O", "8f", 0.24, 0.4974, 0.2397], ["O", "8f", 0.2488, 0.2582, 0.2464]], "relaxed_in": "r²SCAN+U (U = 1 eV on V)", "before_relaxation": {"source": "a calculated one from the Alexandria database", "space_group": "Cmce", "cell": {"a": 6.057, "b": 11.58, "c": 8.358}, "sites": [["Ga", "8f", 0, 0.1206, 0.3882], ["V", "4a", 0, 0, 0], ["V", "8e", 0.25, 0.3627, 0.25], ["O", "8f", 0, 0.01, 0.7533], ["O", "8f", 0, 0.2466, 0.762], ["O", "16g", 0.2481, 0.1166, 0.9824]]}}, "values": {"formation_energy_eV_per_atom": -2.36, "energy_above_hull_meV_per_atom": 27, "band_gap_eV": 0.48, "gap_is_direct": false, "least_direct_gap_eV": 0.7, "density_g_per_cm3": 4.98, "volume_Å3_per_atom": 10.77, "magnetic_order": "ferrimagnetic", "kind_of_order_is_decided_in_this_method": false, "net_moment_μB_per_formula_unit": 1.0, "dimensions_of_bonding": 3, "is_polar": false, "nearest_neighbours_Å": {"Ga–O": 1.83, "V–O": 1.88}, "neighbours": {"Ga": "4 O at 1.83 to 1.88 Å [GaO₄ tetrahedron]", "V1 and V3": "6 O at 1.96 to 2.07 Å [VO₆ octahedron, angles 82 to 99°]", "V2": "6 O (4 at 1.88 and 2 at 2.11 Å) [VO₆ octahedron, uneven bonds, angles 83 to 98°]", "O1, O2 and O3": "1 Ga at 1.83 to 1.86 Å and 2 V at 1.88 to 2.02 Å", "O4": "1 Ga at 1.88 Å and 3 V (1 at 2.04, 1 at 2.07 and 1 at 2.11 Å)"}, "shortest_distances_of_other_pairs_Å": {"V–V": 2.95, "Ga–V": 3.33, "Ga–Ga": 3.35}, "lowest_mixture_of_other_formulas": [{"formula": "V3O5", "space_group": "P-1", "share_of_atoms": 0.615, "formation_energy_eV_per_atom": -2.519, "structure_is_from": "the Materials Project"}, {"formula": "Ga2O3", "space_group": "C2/m", "share_of_atoms": 0.385, "formation_energy_eV_per_atom": -2.176, "structure_is_from": "the Materials Project"}], "energy_above_that_mixture_meV_per_atom": 27}, "notes_on_the_results": {"notes": ["The crystal's relaxation began in space group Cmce with 26 atoms in the primitive cell, and didn't keep that symmetry.", "Through its 4 O, Ga shares corners with 9 V. Through its 6 O, each V shares edges with 4 V, and corners with 6 Ga.", "The magnetic order is undecided, since the lowest states are too close to rank with confidence.", "The gap depends on the order: in r²SCAN+U and on the same k-points, another state, with opposed spins and no net moment, has a gap that is 0.11 eV wider.", "Against the structure on which the magnetic orders were first compared, the lowest one's relaxation shifts atoms by up to 0.07 Å.", "Occupations of the d shells' natural orbitals, out of 1 for each spin, with U = 1 eV on V: V1, majority 0.97, 0.95, 0.27, 0.23, 0.14 and minority 0.23, 0.21, 0.11, 0.08, 0.06; V2, majority 0.98, 0.35, 0.30, 0.24, 0.23 and minority 0.31, 0.28, 0.19, 0.17, 0.11; V3, majority 0.98, 0.97, 0.26, 0.23, 0.14 and minority 0.23, 0.20, 0.11, 0.08, 0.07.", "The electrons with a U may settle in several states, and this is the lowest that a search found in this cell. The orbitals with a U have less symmetry than the starting structure, and the atoms were free to follow.", "The band gap runs from the top of the valence bands at the zone-boundary point k = (0, 1, 0) in the minority spin to the bottom of the conduction bands at a point near k = (0.4, 0, 0.38) in the other. The least direct gap within one spin lies at a point near k = (0.31, 0.01, 0.27). Here k is in the reciprocal axes of the conventional cell."]}, "run_times": {"relaxation_and_ground_state": ["The learned potential PET-OMat, first guess at the structure, which DFT may not use (26 atoms): 12 s on 4 vCPUs (AMD EPYC).", "r²SCAN+U single point, 6 runs (26 atoms): from 12 s (60 k-points, light settings) to 37 s (45 k-points, spin-polarised) on 4 vCPUs, summing to 2.2 min.", "r²SCAN+U single point, 56 runs (spin-polarised): from 10 s to 96 s (both of those: 26 atoms, 96 k-points, light settings) on 16 vCPUs (AMD EPYC), summing to 25 min.", "r²SCAN+U single point (26 atoms, 400 k-points, spin-polarised): 4 s on one H100 GPU.", "r²SCAN+U search for the lowest filling of the orbitals, 3 runs (26 atoms, 12 k-points, spin-polarised, light settings): 25 s to 7.0 min each on 4 vCPUs (AMD EPYC), summing to 10 min.", "r²SCAN+U relaxation (26 atoms, 160 k-points, spin-polarised, 7 steps): 4.4 min on 4 vCPUs (Intel Xeon Platinum 8488C).", "r²SCAN+U relaxation, 13 runs (spin-polarised): from 30 s (26 atoms, 160 k-points, 2 steps) to 4.0 min (52 atoms, 80 k-points, 11 steps) on 16 vCPUs (AMD EPYC), summing to 17 min.", "r²SCAN+U single point with band energies, 3 runs (26 atoms, 160 k-points, spin-polarised): from 24 s (bands at 30 k-points) to 39 s (bands at 147 k-points) on 16 vCPUs (AMD EPYC), summing to 90 s.", "Together these used 13 vCPU-hours and 4 s of an H100."]}}